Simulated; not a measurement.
{"formula": "CsBeInI4", "space_group": "P2_1/m", "property": "orbital make-up of the electronic states", "method": {"name": "r²SCAN+rVV10, with Löwdin's projections of the states", "program": "our DFT code", "known_error": "In our tests on 61 crystals, our DFT code and VASP agreed within 0.05 eV on a centre and 1 point on a share nine times in ten, but another choice of orbitals often changes a share by 10 to 60% of itself, and typically moves a centre by 0.1 eV, or by 0.3 for an early metal's d and 0.7 for a metal's p."}, "notes": ["Our DFT code projects the states on free atoms' orbitals, made orthogonal by Löwdin's method, and our own script averages over energy, so counts and shares are approximate.", "A shell's centre is the mean energy of the middle 80% of its filled states, over all its element's atoms, and its marks are the means around their 10% and 90% points. Its count includes its share of the bonds, so a formally empty shell has one too.", "Energies are from the valence-band top, and states are counted down to −17 eV. A shell may have gaps between its marks, so its centre is a mean and needn't be a level. Weight in a distant band can pull a mark far out, and the centre too.", "The shares of the highest filled and the lowest empty state are means over any states that are degenerate with them. Those within 0.3 eV can differ, since a flatter band nearby can outweigh that state.", "The rest of the states lies in shells that aren't named, such as most elements' outer s, or in no orbital, as between the atoms. Most metals' empty p shells aren't projected on, so their neighbours' counts and shares take in part of that weight.", "The empty d shell of Cs isn't projected on, so the other atoms' shares take in part of that weight.", "These states are calculated without spin–orbit coupling, which would split Cs 5p, I 5p and In 5p.", "The remaining notes are on the crystal's structure and ground state.", "The gap of a halide in r²SCAN+rVV10 is typically 25 to 35% too narrow, by our tests.", "With spin–orbit coupling a gap in r²SCAN+rVV10 is usually too narrow, so it needn't be nearer the real one than the gap without."], "values": {"filled_shells": {"Cs 5p": {"electrons_per_atom": 6.0, "centre_eV": -8.14, "lower_mark_eV": -8.2, "upper_mark_eV": -8.1}, "In 5s": {"electrons_per_atom": 2.0, "centre_eV": -2.66, "lower_mark_eV": -4.5, "upper_mark_eV": -0.4}, "In 5p": {"electrons_per_atom": 0.9, "centre_eV": null, "lower_mark_eV": null, "upper_mark_eV": -1.3}, "I 5p": {"electrons_per_atom": 5.3, "centre_eV": -2.02, "lower_mark_eV": -3.9, "upper_mark_eV": -0.9}}, "shares_within_0.3_eV_of_the_valence_band_top_percent": {"I 5p": 58, "In 5s": 39, "In 5p": 1, "the rest": 2}, "shares_within_0.3_eV_of_the_conduction_band_bottom_percent": {"In 5p": 77, "I 5p": 9, "the rest": 14}, "shares_of_the_highest_filled_state_percent": {"I 5p": 58, "In 5s": 39, "the rest": 3}, "shares_of_the_lowest_empty_state_percent": {"In 5p": 79, "I 5p": 8, "the rest": 14}}, "structure": {"cell": {"a": 7.003, "b": 7.842, "c": 10.342, "beta": 105.99}, "sites": [["Cs", "2e", 0.2334, 0.25, 0.4035], ["Be", "2e", 0.1233, 0.25, 0.7892], ["In", "2e", 0.6638, 0.25, 0.9682], ["I", "2e", 0.166, 0.25, 0.0308], ["I", "2e", 0.7772, 0.25, 0.6639], ["I", "4f", 0.2804, -0.0027, 0.7336]], "relaxed_in": "r²SCAN+rVV10", "starting_structure": "a calculated one from the Alexandria database"}, "ground_state": {"method": "r²SCAN+rVV10", "program": "our DFT code", "energy_above_hull_meV_per_atom": 4, "magnetic_order": "none"}, "notes_on_the_results": {"notes": ["Part of In 5p lies far down, among the s bands, which pull its lower mark down to −12.4 eV, and can pull its centre too, which comes out at −3.55 eV, so neither is given as a value.", "The highest energy at which Cs 5p holds most of the states is −8.05 eV, and the next band begins 3.20 eV above that."]}, "run_times": {"this_property": ["Our DFT code, r²SCAN+rVV10 single point with density of states (14 atoms, 48 k-points, 378-point k-mesh for the density of states): 58 s on 16 vCPUs (Intel Xeon)."]}}